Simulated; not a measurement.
{"formula": "TaRuAs", "space_group": "F-43m", "property": "point defect", "of": {"defect": "Sn on As's site"}, "method": {"name": "r²SCAN supercell at one k-point, searched from several starting structures in PBEsol, corrected for its size, and set against HSE06's band edges", "program": "VASP 6.6.1, with our DFT code for the band edges and the permittivity, and pydefect 0.10.1 for the correction", "known_error": "Twenty-four acceptors' levels were 0.26 eV from measured ones on average, and mostly too deep; formation energies were 0.5 eV off for Schottky and Frenkel pairs, nearly all in halides, and a like calculation of neutral oxygen vacancies was 0.8 eV off."}, "notes": ["Charges from +1 to −1 were calculated, in a supercell of 48 atoms whose images lie 10.3 Å apart. There, at one mean-value k-point, away from Γ, VASP relaxed eight defect structures with PBEsol, and then, with r²SCAN, the best at each charge that the defect held. A relaxation stops, often at its first step in the second functional, once it is predicted to gain under 4 meV more in the first or 8 meV in the second, and that gain is counted. One that runs out of steps may have up to 50 meV left. The size correction (after Kumagai and Oba) uses a static permittivity of 29.", "This method can miss carriers that trap themselves on low-spin Co in its oxides, so it may miss one on Ru here, and a shallow level may in truth be deep.", "Only the nearest neighbours are listed, so longer bonds may be left out."], "values": {"host_band_gap_eV": 1.33, "stable_charges": [0, -1], "transition_levels": [{"charges": "0/-1", "above_valence_band_eV": 0.01, "below_conduction_band_eV": 1.32, "kind": "shallow acceptor"}], "formation_energy_with_fermi_level_at_valence_band_top_eV": {"0": 1.33, "-1": 1.34}, "formation_energy_with_fermi_level_in_mid_gap_eV": 0.67, "growth_for_these_energies": {"favours_the_defect": "most", "chemical_potentials_from_elements_at_0_K_eV": {"Sn": -0.18, "As": -0.53}, "in_equilibrium_with": ["solid TaAs from the Materials Project", "solid Ta₂Ru₃Sn₂ from OQMD"]}}, "structure": {"cell": {"a": 5.934}, "sites": [["Ta", "4a", 0, 0, 0], ["Ru", "4c", 0.25, 0.25, 0.25], ["As", "4b", 0.5, 0.5, 0.5]], "relaxed_in": "r²SCAN", "starting_structure": "a calculated one from the Alexandria database"}, "ground_state": {"method": "r²SCAN", "program": "our DFT code", "energy_above_hull_meV_per_atom": 0, "magnetic_order": "none"}, "notes_on_the_results": {"notes": ["Aligned by the mean electrostatic potential, HSE06's valence-band top lies 0.28 eV below r²SCAN's, and its conduction-band bottom 0.18 eV above r²SCAN's, whose gap is 0.87 eV with the supercell's settings. These values leave out spin–orbit coupling, which narrows the ground state's gap by 0.02 eV. Unless it is said below, a deep level stays put while those edges move, so its depth changes by that edge's shift.", "The level (0/−1) is shallow: no deeper state of its hole was found by a search that began in PBEsol, and a hydrogen-like model with a calculated band mass of 0.68 free-electron masses binds it by roughly 0.011 eV.", "At a charge of −1, it has 4 Ru at 2.65 Å and 6 Ta at 2.99 Å, where As had 4 Ru at 2.57 Å and 6 Ta at 2.97 Å.", "The remaining notes are on the crystal's structure and ground state.", "At its size, the gap in r²SCAN is typically 20 to 40% too narrow, by our tests, and can be under half the real one."]}, "run_times": {"this_property": ["Our DFT code, r²SCAN single point (3 atoms, 6×6×6 k-mesh): 5 s on 4 vCPUs (Intel Xeon).", "Our DFT code, HSE06 single point with band energies (3 atoms, 7×7×7 k-mesh, bands at 4 k-points): 38 s on 16 vCPUs (AMD EPYC).", "Our DFT code, r²SCAN single point with band energies (3 atoms, 7×7×7 k-mesh, bands at 4 k-points): 4 s on 4 vCPUs (AMD EPYC).", "Our DFT code, r²SCAN DFPT Γ-point phonons, permittivity and Born charges with their ground state (3 atoms, 432 k-points, further k-points of its own for the field's response): 23 s on 4 vCPUs (AMD EPYC).", "pydefect, finite-size charge corrections, 7 runs: 2 to 3 s each on 4 vCPUs (AMD EPYC), summing to 18 s.", "Its runs, timed or not, include those on the perfect crystal, and any on an element, but not those behind its hull of competing phases."]}}